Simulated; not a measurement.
{"formula": "Cs3MnO4", "space_group": "Imm2", "property": "band gap and magnetic moments under pressure", "method": {"name": "r²SCAN+U (U = 1.7 eV on Mn), from cells of slightly less and more volume with the shape and atoms relaxed, at 0 K", "program": "dft", "known_error": "In our tests of r²SCAN on nine mostly stiff crystals without moments, the gap's dE/d ln V was on average 1.0 eV from the measured one and its dE/dP 7 meV per GPa, though a soft crystal's error per GPa can be many times that, and those tests say nothing of a magnet's slopes."}, "notes": ["The remaining notes are on the crystal's structure and ground state.", "In our tests on oxides, the gap in r²SCAN with a U missed measured ones by 0.5 eV on average, and was about as often too wide as too narrow.", "r²SCAN+U can choose the wrong magnetic order, or give one to a crystal that really has none."], "caution": "Some of these results are doubtful; see the notes after them.", "values": {"gap_slope_with_pressure_meV_per_GPa": -6.4, "gap_slope_with_log_volume_eV": 0.17, "least_direct_gap_slope_with_log_volume_eV": 0.0, "log_moment_slope_with_log_volume": 0.08, "hydrostatic_bulk_modulus_GPa": 26.1}, "structure": {"cell": {"a": 6.317, "b": 8.826, "c": 6.728}, "sites": [["Cs", "2a", 0, 0, 0], ["Cs", "4d", 0, 0.2401, 0.5094], ["Mn", "2b", 0, 0.5, 0.9607], ["O", "4c", 0.2829, 0, 0.3119], ["O", "4d", 0, 0.3404, 0.1009]], "relaxed_in": "r²SCAN+U (U = 1.7 eV on Mn)", "starting_structure": "a calculated one, made by putting other elements into a structure from the Materials Project or the Crystallography Open Database and relaxing it with the learned potential PET-OMat"}, "ground_state": {"method": "r²SCAN+U", "program": "dft", "energy_above_hull_meV_per_atom": 32, "band_gap_eV": 2.36, "magnetic_order": "ferromagnetic", "kind_of_order_is_decided_in_this_method": false}, "notes_on_the_results": {"notes": ["With 2% less and more volume (steps of 0.02 in ln V), and the shape and atoms relaxed, in the same magnetic order, the pressure changes by +0.55 and −0.49 GPa, which is a bulk modulus of 26.1 GPa. Each 1% of volume changes a by 0.38%, b by 0.28% and c by 0.34%.", "The r²SCAN+U gap changes by −5 meV when squeezed and by +2 meV when stretched, so dE/d ln V is 0.17 eV and dE/dP is −6.4 meV per GPa. The two sides differ, so that slope is rough.", "The least direct gap changes by 0 meV when squeezed and by 0 meV when stretched, so its dE/d ln V is 0.00 eV and its dE/dP is 0.2 meV per GPa.", "The integral of the spin density's size, which is 0.29 μB per atom, changes by −0.15% when squeezed and by +0.15% when stretched, so d ln m/d ln V is 0.08. The net moment doesn't change.", "A slope of under 1 eV in the volume is within the method's error, so even its sign is unsure.", "The remaining notes are on the crystal's structure and ground state.", "The crystal lies 32 meV per atom above another structure of this formula, one built by analogy with a form of Cs₃NbO₄, in space group Pnma.", "The magnetic order is undecided, since the lowest states are too close to rank with confidence.", "The gap depends on the order: in r²SCAN+U and on the same k-points, another state, with opposed spins and no net moment, has a gap that is 0.09 eV wider."]}, "run_times": {"this_property": ["r²SCAN+U relaxation in a fixed cell, 8 runs (8 atoms, 192 k-points, spin-polarised): from 5 s (1 step) to 75 s (4 steps) on 16 vCPUs, summing to 2.8 min.", "r²SCAN+U single point with band energies, 3 runs (8 atoms, 192 k-points, bands at 57 k-points, spin-polarised): 7 to 27 s each on 16 vCPUs, summing to 57 s.", "Together these used 60 vCPU-minutes."]}}